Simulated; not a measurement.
{"series": "TiHI3* → TiI3* + H*, on the clean faces of conductors", "what_changes": "the face", "about": "These values are gathered from the members' own records, and the series may have further members that aren't given here. A pair of members is compared in the methods that have both. The methods disagree on it if two put it in opposite orders, each by more than any stated margin, and it's otherwise too close to tell if one is within that margin. Signs are counted likewise. A percentage is null where the mean size is within the margin. Agreement between methods doesn't show that they're right.", "quantities": [{"quantity": "the reaction's energy, in eV", "methods_and_checks": ["Plane-wave PAW DFT. rev-vdW-DF2 made the structures and vibrations, from starts that learned potentials proposed, and r²SCAN+rVV10, optB88-vdW and RPBE are single points on those structures. optB88-vdW is close kin to rev-vdW-DF2, so their agreement shows little, and RPBE has no dispersion, so it binds large fragments too weakly. A star marks what is adsorbed. Each fragment is alone in its cell on a clean face, where a film that grows is crowded and rough. Energies are electronic, with no zero-point energy unless they say so. Against 9 binding energies of H, O and small molecules on Ru, Rh and Ir, derived from measurements, the mean absolute error was 0.33 eV (29% of the mean size) in rev-vdW-DF2, 0.49 (43%) in r²SCAN+rVV10, 0.33 (29%) in optB88-vdW and 0.29 (25%) in RPBE. In rev-vdW-DF2, all of them were too strong. RPBE's error is mostly that of NH₃ and two alkanes, which it binds too weakly or not at all. In rev-vdW-DF2, 7 differences between them of over 0.2 eV (0.61 on average) were 25% off, and 100% had the right sign. So rev-vdW-DF2 missed our pass mark (0.2 eV and 25%, with differences under 50% off and 85% right in sign). Trends between faces are barely tested. No measured case had a halogen, a precursor or a large ligand, or was on Mo or a compound. In all 26 whole reactions that were checked against tabulated enthalpies (of metal halides, carbonyls and RuO₄), all four methods put the way from the gaseous precursor to the film too far uphill, by a mean 1.6 to 1.9 eV a molecule (47% to 57% of the mean size). Their spread doesn't show this error, and how it's shared among the steps is unknown."], "members": [{"member": "Al₃Ti(110)", "rev-vdW-DF2": 0.27, "r²SCAN+rVV10": 0.19, "optB88-vdW": 0.31, "RPBE": 0.31}, {"member": "γ-TiAl(110)", "rev-vdW-DF2": -0.09, "r²SCAN+rVV10": -0.09, "optB88-vdW": -0.05, "RPBE": -0.04}], "agreement": {"margin": 0.05, "all methods but RPBE": {"on_each_member's_sign": {"agree": 1, "disagree": 0, "too_close_to_tell": 1}, "on_each_pair's_order": {"agree": 1, "disagree": 0}}, "all methods": {"on_each_member's_sign": {"agree": 1, "disagree": 0, "too_close_to_tell": 1}, "on_each_pair's_order": {"agree": 1, "disagree": 0}}, "r²SCAN+rVV10 against rev-vdW-DF2": {"on_each_member's_sign": {"agree": 2, "disagree": 0}, "on_each_pair's_order": {"agree": 1, "disagree": 0}, "mean_difference": -0.04, "mean_absolute_difference_as_percent_of_the_mean_size": 22.2, "mean_absolute_difference_in_changes_between_members_as_percent_of_their_mean_size": 22.2}, "optB88-vdW against rev-vdW-DF2": {"on_each_member's_sign": {"agree": 1, "disagree": 0, "too_close_to_tell": 1}, "on_each_pair's_order": {"agree": 1, "disagree": 0}, "mean_difference": 0.04, "mean_absolute_difference_as_percent_of_the_mean_size": 22.2, "mean_absolute_difference_in_changes_between_members_as_percent_of_their_mean_size": 0.0}, "RPBE against rev-vdW-DF2": {"on_each_member's_sign": {"agree": 1, "disagree": 0, "too_close_to_tell": 1}, "on_each_pair's_order": {"agree": 1, "disagree": 0}, "mean_difference": 0.045, "mean_absolute_difference_as_percent_of_the_mean_size": 25.0, "mean_absolute_difference_in_changes_between_members_as_percent_of_their_mean_size": 2.8}}}, {"quantity": "the barrier, as the rise from the reactants to the highest of them, the top and the products, in eV", "methods_and_checks": ["Plane-wave PAW DFT. rev-vdW-DF2 made the structures and vibrations, from starts that learned potentials proposed, and r²SCAN+rVV10, optB88-vdW and RPBE are single points on those structures. optB88-vdW is close kin to rev-vdW-DF2, so their agreement shows little, and RPBE has no dispersion, so it binds large fragments too weakly. A star marks what is adsorbed. Each fragment is alone in its cell on a clean face, where a film that grows is crowded and rough. Energies are electronic, with no zero-point energy unless they say so. Against 15 barriers of small molecules on Ru, Rh, Ir and NiAl, derived from measurements (three are those of functionals that match molecular beams, one of them RPBE), the mean absolute error was 0.41 eV (46% of the mean size) in rev-vdW-DF2, 0.50 (55%) in r²SCAN+rVV10, 0.35 (39%) in optB88-vdW and 0.16 (18%) in RPBE. On average rev-vdW-DF2 put the 7 from the gas 0.56 eV (77%) too low, the 5 splittings on the surface 0.29 eV (31%) too low and the 3 recombinations 0.28 eV (22%) too high. In rev-vdW-DF2, 29 differences between them of over 0.2 eV (0.87 on average) were 58% off, and 86% had the right sign. So rev-vdW-DF2 missed our pass mark (0.2 eV and 25%, with differences under 50% off and 85% right in sign). RPBE met it. Trends between faces are barely tested. No measured case had a halogen, a precursor or a large ligand, or was on Mo or a silicide. In all 26 whole reactions that were checked against tabulated enthalpies (of metal halides, carbonyls and RuO₄), all four methods put the way from the gaseous precursor to the film too far uphill, by a mean 1.6 to 1.9 eV a molecule (47% to 57% of the mean size). Their spread doesn't show this error, and how it's shared among the steps is unknown."], "members": [{"member": "Al₃Ti(110)", "note": "On a rigid slab the saddle has no imaginary mode, so its lowest one is left out of the rates.", "rev-vdW-DF2": 0.63, "r²SCAN+rVV10": 0.46, "optB88-vdW": 0.65, "RPBE": 0.58}, {"member": "γ-TiAl(110)", "note": "The top has a moment, but r²SCAN+rVV10 would make the whole slab a magnet. So that method ran without spin, and its energy includes rev-vdW-DF2's change with spin, of -0.02 eV.", "rev-vdW-DF2": 0.3, "r²SCAN+rVV10": 0.34, "optB88-vdW": 0.32, "RPBE": 0.25}], "agreement": {"margin": 0.05, "all methods but RPBE": {"on_each_member's_sign": {"agree": 2, "disagree": 0}, "on_each_pair's_order": {"agree": 1, "disagree": 0}}, "all methods": {"on_each_member's_sign": {"agree": 2, "disagree": 0}, "on_each_pair's_order": {"agree": 1, "disagree": 0}}, "r²SCAN+rVV10 against rev-vdW-DF2": {"on_each_member's_sign": {"agree": 2, "disagree": 0}, "on_each_pair's_order": {"agree": 1, "disagree": 0}, "mean_difference": -0.065, "mean_absolute_difference_as_percent_of_the_mean_size": 22.6, "mean_absolute_difference_in_changes_between_members_as_percent_of_their_mean_size": 63.6}, "optB88-vdW against rev-vdW-DF2": {"on_each_member's_sign": {"agree": 2, "disagree": 0}, "on_each_pair's_order": {"agree": 1, "disagree": 0}, "mean_difference": 0.02, "mean_absolute_difference_as_percent_of_the_mean_size": 4.3, "mean_absolute_difference_in_changes_between_members_as_percent_of_their_mean_size": 0.0}, "RPBE against rev-vdW-DF2": {"on_each_member's_sign": {"agree": 2, "disagree": 0}, "on_each_pair's_order": {"agree": 1, "disagree": 0}, "mean_difference": -0.05, "mean_absolute_difference_as_percent_of_the_mean_size": 10.8, "mean_absolute_difference_in_changes_between_members_as_percent_of_their_mean_size": 0.0}}}]}